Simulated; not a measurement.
{"formula": "NaSn2Sb2", "space_group": "R-3m", "property": "orbital make-up of the electronic states", "method": {"name": "r²SCAN+rVV10, with Löwdin's projections of the states", "program": "our DFT code", "known_error": "In our tests on 61 crystals, our DFT code and VASP agreed within 0.05 eV on a centre and 1 point on a share nine times in ten, but another choice of orbitals often changes a share by 10 to 60% of itself, and typically moves a centre by 0.1 eV, or by 0.3 for an early metal's d and 0.7 for a metal's p."}, "notes": ["Our DFT code projects the states on free atoms' orbitals, made orthogonal by Löwdin's method, and our own script averages over energy, so counts and shares are approximate.", "A shell's centre is the mean energy of the middle 80% of its filled states, over all its element's atoms, and its marks are the means around their 10% and 90% points. Its count includes its share of the bonds, so a formally empty shell has one too.", "Energies are from the Fermi level, and states are counted down to −17 eV. A shell may have gaps between its marks, so its centre is a mean and needn't be a level. Weight in a distant band can pull a mark far out, and the centre too.", "Densities of states are of both spins, and are converged to about 5%, except beside narrow peaks and in dips. Those at the Fermi level are averaged over about 0.1 eV, so beside a steep edge they take in its tail.", "The rest of the states lies in shells that aren't named, such as most elements' outer s, or in no orbital, as between the atoms. Most metals' empty p shells aren't projected on, so their neighbours' counts and shares take in part of that weight.", "These states are calculated without spin–orbit coupling, which would split Sb 5p and Sn 5p."], "caution": "The crystal's structure or ground state is in some doubt; see the notes after the results.", "values": {"filled_shells": {"Sn 5s": {"electrons_per_atom": 1.6, "centre_eV": -6.67, "lower_mark_eV": -10.2, "upper_mark_eV": -2.0}, "Sn 5p": {"electrons_per_atom": 2.4, "centre_eV": null, "lower_mark_eV": null, "upper_mark_eV": -0.7}, "Sb 5s": {"electrons_per_atom": 1.7, "centre_eV": -8.83, "lower_mark_eV": -10.5, "upper_mark_eV": -4.8}, "Sb 5p": {"electrons_per_atom": 3.6, "centre_eV": -2.07, "lower_mark_eV": -5.5, "upper_mark_eV": -0.4}}, "states_at_the_fermi_level_per_eV_per_atom": 0.45, "mean_states_per_eV_per_atom_in_ranges_from_the_fermi_level": {"−1.5 to 0 eV": 0.61, "−0.3 to 0 eV": 0.58, "0 to 0.3 eV": 0.27, "0 to 1.5 eV": 0.14}, "shares_at_the_fermi_level_percent": {"Sb 5p": 59, "Sn 5p": 23, "Sn 5s": 13, "Sb 5s": 1, "the rest": 4}, "states_at_the_fermi_level_per_eV_per_atom_of_its_element": {"Sn 5s": 0.14, "Sn 5p": 0.26, "Sb 5s": 0.015, "Sb 5p": 0.67}}, "structure": {"cell": {"a": 4.28, "c": 28.565}, "sites": [["Na", "3a", 0, 0, 0], ["Sn", "6c", 0, 0, 0.2067], ["Sb", "6c", 0, 0, 0.4081]], "relaxed_in": "r²SCAN+rVV10", "starting_structure": "a calculated one, made by putting other elements into a structure from the Materials Project or the Crystallography Open Database and relaxing it with the learned potential PET-OMat"}, "ground_state": {"method": "r²SCAN+rVV10", "program": "our DFT code", "energy_above_hull_meV_per_atom": 6, "magnetic_order": "none"}, "notes_on_the_results": {"notes": ["Part of Sn 5p lies far down, among the s bands, which pull its lower mark down to −8.7 eV, and can pull its centre too, which comes out at −2.97 eV, so neither is given as a value.", "Within 1.5 eV of the Fermi level the density of states, per eV and atom and averaged over about 0.1 eV, is highest (0.95) at −1.35 eV. It stays above half of that from −2.68 to −0.03 eV, which reaches beyond those 1.5 eV. Within 1.5 eV of the Fermi level it is lowest (0.078) at +1.00 eV.", "The remaining notes are on the crystal's structure and ground state.", "The crystal lies 6 meV per atom above another structure of this formula, one from our own calculations in space group R-3m too but with its atoms arranged differently."]}, "run_times": {"this_property": ["Our DFT code, r²SCAN+rVV10 single point with density of states (5 atoms, 10×10×10 k-mesh, 18×18×18 k-mesh for the density of states): 11 s on 16 vCPUs (AMD EPYC)."]}}